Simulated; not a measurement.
{"material": "amorphous C₄₈Si₃₉N₁₃ at 2.506 g/cm³", "nominal_atomic_percent": {"C": 48.0, "N": 13.0, "Si": 39.0}, "how_its_cells_were_made": "Learned potentials (NEPs) cooled 6 melts of about 100 atoms (starting temperature 3800 to 4200 K) at 8.4 to 9.3 K/ps, at the stated density. Of several coolings of each, the amorphous one of lowest energy was annealed by the learned potential PET-MAD. The amorphous ones were 6 from NEP89. VASP, in r²SCAN+rVV10 without spin, then relaxed each glass's atoms at 0 K. Springs hindered gas molecules from forming while it was hot. The density is an input. So fast a quench leaves far more dangling bonds than a real film has, and the composition may really crystallise or unmix.", "cell": "Number 2 of 6. One cell's values scatter about the glass's.", "atoms_in_the_cell": {"C": 49, "N": 14, "Si": 40}, "structure": {"method": "A learned potential's quench, last relaxed in r²SCAN+rVV10 by our DFT code.", "cubic_cell_side_angstrom": 10.813, "positions_angstrom": {"C": [[10.63, 9.4, 0.64], [6.17, 4.25, 9.45], [4.79, 8.99, 4.5], [8.04, 2.59, 9.57], [7.3, 2.01, 1.65], [9.85, 8.6, 1.44], [5.12, 8.16, 3.39], [8.13, 6.75, 8.57], [0.52, 0.76, 5.88], [1.75, 7.17, 9.88], [6.69, 8.48, 1.14], [7.45, 3.86, 8.99], [4.03, 6.45, 6.09], [0.33, 9.63, 4.52], [2.21, 10.08, 9.52], [0.93, 3.22, 2.36], [1.13, 0.93, 7.04], [0.02, 1.54, 10.58], [5.51, 9.36, 5.7], [3.97, 2.02, 6.59], [1.57, 9.07, 4.33], [5.77, 1.97, 4.21], [9.2, 2.66, 4.09], [8.05, 6.91, 10.16], [10.75, 0.22, 4.81], [5.13, 2.02, 7.27], [6.08, 5.79, 5.33], [8.53, 10.05, 9.33], [5.42, 3.26, 10.31], [6.27, 5.15, 1.93], [7.92, 3.37, 4.13], [4.64, 9.76, 6.85], [2.51, 6.11, 1.59], [8.54, 7.74, 3.79], [6.84, 2.61, 4.8], [4.78, 5.89, 10.57], [10.73, 4.46, 2.11], [0.03, 7.23, 5.84], [10.22, 7.19, 1.55], [3.55, 8.83, 0.34], [5.35, 6.4, 6.42], [7.91, 6.54, 3.98], [2.84, 6.23, 5.59], [5.6, 5.57, 9.41], [3.29, 9.95, 6.56], [7.81, 10.55, 3.55], [3.59, 9.66, 9.9], [1.19, 6.72, 8.74], [9.48, 4.29, 1.13]], "N": [[6.14, 8.48, 8.99], [10.19, 4.31, 9.0], [5.91, 0.6, 9.46], [1.98, 3.89, 7.34], [5.07, 0.05, 1.96], [3.06, 3.49, 4.48], [3.96, 2.74, 1.96], [8.87, 4.92, 6.46], [2.98, 1.89, 9.2], [0.58, 4.52, 5.05], [3.18, 5.04, 1.91], [3.21, 0.76, 3.87], [2.17, 0.82, 1.2], [8.58, 9.15, 6.26]], "Si": [[4.72, 4.25, 1.03], [0.53, 1.48, 1.7], [6.84, 1.48, 6.43], [1.79, 10.03, 7.66], [3.14, 9.99, 4.65], [1.5, 8.87, 10.76], [6.08, 6.42, 3.52], [2.69, 3.58, 2.77], [9.86, 10.74, 10.5], [0.73, 6.23, 2.39], [6.45, 0.9, 2.79], [0.41, 8.03, 7.56], [1.46, 7.21, 4.6], [7.27, 10.1, 5.46], [1.93, 0.98, 10.28], [3.63, 1.03, 2.15], [6.74, 2.06, 0.01], [5.09, 9.83, 8.78], [6.48, 6.56, 0.61], [4.74, 2.01, 9.1], [4.01, 2.02, 4.76], [6.23, 6.88, 8.19], [2.41, 2.23, 7.56], [7.77, 5.09, 5.14], [8.97, 8.6, 7.9], [10.66, 3.64, 3.79], [7.41, 8.69, 10.23], [8.7, 4.98, 8.19], [7.73, 3.75, 2.17], [9.74, 3.13, 10.27], [9.7, 8.44, 5.05], [0.76, 4.97, 8.09], [5.0, 9.11, 1.72], [7.61, 0.87, 8.65], [3.3, 6.96, 0.08], [8.14, 8.94, 2.44], [9.34, 6.1, 0.48], [10.47, 5.48, 6.18], [9.44, 0.9, 3.63], [2.2, 4.43, 5.66]]}}, "density": {"method": "It's an input.", "g_per_cm3": 2.51}, "pressure": {"method": "The static pressure at that density, in r²SCAN+rVV10 by our DFT code.", "known_error": "It was within 1.5 GPa of VASP's in 19 films. It depends on the quench, and isn't a prediction of a deposited film's stress.", "gpa": -7.7}, "thermal_conductivity": {"method": "Calculated by the harmonic theory of Allen and Feldman, in r²SCAN+rVV10 without spin, by our plane-wave PAW DFT code. That relaxed the cell's atoms again at its volume, to 0.003 eV/Å, and found its force constants by perturbation theory, at 500 eV and the k-point (¼, ¼, ¼). They were interpolated to 4×4×4 wavevectors. The long-ranged forces of the Born charges are left out in this cell, where the filled and empty levels at that k-point, which may be a defect's, lie within 0.5 eV, and the levels there are smeared by 0.05 eV. A mode's diffusivity sums its couplings to the others by the heat flux, and we gave that sum's delta function a Gaussian's standard deviation of 1.7 meV, which is four spacings of the lower half of the modes. The modes have Bose–Einstein statistics, and the structure is frozen at every temperature. Anharmonicity, the long free paths of sound waves, any electrons' heat and a film's interfaces are left out.", "known_error": "It failed its check, and can read far too low. For 17 films of silicon nitride, silicon and carbon at room temperature, it gave a median 0.7 of the measured value, and 0.4 to 1.0 for eight in ten. It told them apart no better than one constant does. Hydrogenated silicon came out at a third of the measured value, and a bulk diamond-like carbon at under a tenth. Three carbon films read 0.8 to 1.5 at room temperature, and 0.4 to 0.9 at 100 K.", "cautions": ["Some of these results are doubtful; see the notes after them."], "at_300_k_w_per_m_k": 1.12, "along_x_y_and_z_at_300_k_w_per_m_k": [1.15, 1.12, 1.09], "by_temperature_w_per_m_k": {"100 K": 0.483, "150 K": 0.74, "200 K": 0.917, "250 K": 1.04, "300 K": 1.12, "400 K": 1.22, "500 K": 1.27, "600 K": 1.3}, "notes_on_the_results": {"cautions": ["In this cell, halving or doubling the Gaussian changes the value at 300 K by 11%.", "In this cell, halving or doubling the Gaussian changes the value at 100 K by 24%."]}}, "run_times": ["r²SCAN+rVV10 relaxation, perturbation theory and Allen–Feldman sums in our DFT code (103 atoms): 509 s on 16 vCPUs (AMD EPYC)."]}